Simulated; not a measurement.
{"formula": "Sr3Cr2O6", "space_group": "I4/mmm", "property": "phonon spectrum", "method": {"name": "harmonic phonons by finite displacements in r²SCAN+U", "program": "The DFT code for the forces and phonopy 4.13 for the interpolation, with our own scripts for the force constants and sums", "known_error": "In our tests on crystals that r²SCAN makes magnetic metals, the highest optical frequency at Γ, without any longitudinal shift, was typically 4% from the measured one and at worst 19% (12 crystals), but it gave a stable ferromagnet (hcp Co) a large imaginary mode in two programs."}, "notes": ["The force constants are from frozen waves at 4 distinct wavevectors, on a superlattice that is at least 7 Å across.", "The electrons are smeared by 0.15 eV, which weakens any anomaly that comes from the Fermi surface.", "On a superlattice under 10 Å across the displacements may be off by 5% or more, since it has few of the long waves on which they rest.", "The sums over the modes are given whether or not the crystal survives to each temperature, and leave out anharmonicity, thermal expansion, the electrons' part and the spins' part.", "The k-points can move a metal's low modes far: in our tests a denser mesh raised one by half in one metal, and made a large imaginary one real in another.", "An instability that the Fermi surface causes between the calculated wavevectors could be missed, as could a weak one to a uniform strain.", "The Debye temperature is that of a Debye spectrum with the same mean frequency, and can lie far from the usual one, which rests on the sound waves.", "The dispersion's lines are in the reciprocal axes of the conventional cell, and run from Γ up to the wave that doubles the primitive cell. A point with * is interpolated, which is least sure for the lowest branches, and can make a real mode imaginary. On a superlattice under 10 Å across, a low mode with * can be off by half or more, as one was in our test of HfVGe.", "Wavevectors q are in the reciprocal axes of the conventional cell.", "The remaining notes are on the crystal's structure and ground state.", "r²SCAN+U can choose the wrong magnetic order, or give one to a crystal that really has none."], "caution": "Some of these results are doubtful; see the notes after them.", "values": {"has_imaginary_modes": false, "highest_frequency_cm-1": 688, "optical_frequencies_at_gamma_cm-1": [88, 88, 116, 116, 154, 154, 155, 155, 178, 184, 203, 214, 216, 216, 220, 220, 271, 314, 347, 347, 354, 354, 420, 439, 492, 492, 495, 495, 652, 685], "frequencies_at_zone_boundary_cm-1": {"q = (0, 0, 1)": [50, 50, 56, 56, 98, 111, 122, 122, 146, 146, 173, 173, 199, 199, 200, 229, 229, 239, 241, 271, 315, 347, 347, 353, 353, 427, 446, 492, 492, 495, 495, 657, 688], "q = (1/2, 0, 1/2)": [106, 106, 118, 125, 130, 130, 136, 144, 173, 180, 184, 198, 203, 220, 223, 247, 251, 302, 311, 337, 347, 357, 358, 370, 370, 438, 473, 478, 483, 616, 619, 653, 659], "q = (1/2, 1/2, 0)": [117, 117, 126, 126, 129, 144, 146, 146, 155, 167, 167, 182, 198, 203, 213, 255, 263, 304, 316, 320, 329, 377, 379, 395, 396, 451, 483, 516, 521, 624, 625, 680, 684]}, "dispersion_cm-1": {"(ζ, 0, 0)": {"ζ = 0": [0, 0, 0, 88, 88, 116, 116, 154, 154, 155, 155, 178, 184, 203, 214, 216, 216, 220, 220, 271, 314, 347, 347, 354, 354, 420, 439, 492, 492, 495, 495, 652, 685], "ζ = 1/2*": [106, 106, 121, 126, 127, 130, 131, 147, 179, 180, 184, 191, 205, 220, 223, 247, 251, 302, 311, 338, 347, 358, 358, 363, 376, 437, 473, 478, 483, 616, 619, 653, 659], "ζ = 1": [50, 50, 56, 56, 98, 111, 122, 122, 146, 146, 173, 173, 199, 199, 200, 229, 229, 239, 241, 271, 315, 347, 347, 353, 353, 427, 446, 492, 492, 495, 495, 657, 688]}, "(ζ, ζ, 0)": {"ζ = 0": [0, 0, 0, 88, 88, 116, 116, 154, 154, 155, 155, 178, 184, 203, 214, 216, 216, 220, 220, 271, 314, 347, 347, 354, 354, 420, 439, 492, 492, 495, 495, 652, 685], "ζ = 1/4*": [90, 92, 106, 120, 122, 137, 144, 148, 165, 175, 180, 185, 203, 223, 246, 252, 263, 301, 305, 305, 314, 351, 368, 373, 387, 423, 445, 505, 512, 587, 592, 639, 656], "ζ = 1/2": [117, 117, 126, 126, 129, 144, 146, 146, 155, 167, 167, 182, 198, 203, 213, 255, 263, 304, 316, 320, 329, 377, 379, 395, 396, 451, 483, 516, 521, 624, 625, 680, 684]}, "(0, 0, ζ)": {"ζ = 0": [0, 0, 0, 88, 88, 116, 116, 154, 154, 155, 155, 178, 184, 203, 214, 216, 216, 220, 220, 271, 314, 347, 347, 354, 354, 420, 439, 492, 492, 495, 495, 652, 685], "ζ = 1/2*": [27, 27, 54, 76, 76, 120, 120, 148, 148, 149, 165, 165, 197, 207, 207, 218, 226, 226, 231, 271, 315, 347, 347, 354, 354, 424, 442, 492, 492, 495, 495, 654, 687], "ζ = 1": [50, 50, 56, 56, 98, 111, 122, 122, 146, 146, 173, 173, 199, 199, 200, 229, 229, 239, 241, 271, 315, 347, 347, 353, 353, 427, 446, 492, 492, 495, 495, 657, 688]}}, "density_of_states": {"bin_width_cm-1": 40, "percent_of_modes": [0, 1, 10, 15, 10, 11, 6, 6, 9, 7, 3, 3, 6, 1, 1, 4, 6, 0]}, "mean_frequency_cm-1": 300, "mean_frequency_by_element_cm-1": {"Sr": 144, "Cr": 309, "O": 375}, "debye_temperature_of_the_mean_frequency_K": 575, "widest_gap_cm-1": 12, "branch_groups": [{"branches": 31, "range_cm-1": [0, 627], "kinetic_energy_percent": {"O": 52, "Sr": 29, "Cr": 19}}, {"branches": 2, "range_cm-1": [639, 688], "kinetic_energy_percent": {"O": 88, "Cr": 11}}], "zero_point_energy_meV_per_atom": 55.7, "vibrational_free_energy_meV_per_atom": {"50 K": 56, "100 K": 54, "200 K": 43, "298 K": 24, "600 K": -72, "1000 K": -257}, "vibrational_entropy_J_per_K_mol_atoms": {"50 K": 1.2, "100 K": 5.5, "200 K": 14.8, "298 K": 22.3, "600 K": 38.0, "1000 K": 50.3}, "isochoric_heat_capacity_J_per_K_mol_atoms": {"50 K": 3.3, "100 K": 9.6, "200 K": 17.1, "298 K": 20.5, "600 K": 23.6, "1000 K": 24.4}, "isochoric_specific_heat_at_298_K_J_per_g_K": 0.487, "mean_on_site_force_constant_N_per_m": {"Sr": 121, "Cr": 346, "O": 157}, "rms_displacement_along_one_axis_at_298_K_Å": {"Sr": 0.076, "Cr": 0.059, "O": 0.088}, "rms_displacement_along_one_axis_at_0_K_Å": {"Sr": 0.039, "Cr": 0.036, "O": 0.06}, "rms_displacement_by_axis_at_298_K_Å": {"Sr": {"c": 0.072, "perpendicular to c": 0.077}, "Cr": {"c": 0.064, "perpendicular to c": 0.057}, "O": {"c": 0.087, "perpendicular to c": 0.088}}}, "structure": {"cell": {"a": 3.894, "c": 19.852}, "sites": [["Sr", "2a", 0, 0, 0], ["Sr", "4e", 0, 0, 0.1806], ["Cr", "4e", 0, 0, 0.3985], ["O", "4e", 0, 0, 0.3044], ["O", "8g", 0, 0.5, 0.0855]], "relaxed_in": "r²SCAN+U (U = 1 eV on Cr)", "starting_structure": "a calculated one from the Open Quantum Materials Database"}, "ground_state": {"method": "r²SCAN+U", "program": "dft", "energy_above_hull_meV_per_atom": 40, "magnetic_order": "antiferromagnetic", "kind_of_order_is_decided_in_this_method": false}, "notes_on_the_results": {"notes": ["The zone's boundary is listed only where a wave doubles the cell. The softest mode there has 58% of its kinetic energy on Sr, 25% on Cr and 17% on O, and moves the atoms mostly perpendicular to c. Sr moves furthest.", "It's calculated as a metal, without LO–TO splitting, so if the real crystal has a gap, the top of each band of modes may be too low.", "The forces are those of its calculated antiferromagnetic order at 0 K.", "The remaining notes are on the crystal's structure and ground state.", "Another structure of this formula, one from our own calculations in space group R-3c, lies 37 meV per atom below the crystal.", "The magnetic order is undecided, since the lowest states are too close to rank with confidence.", "The crystal comes out as a metal with its U, which suits insulators: a U favours moments, and an order of charges or orbitals that would open a gap can be missed."]}, "run_times": {"this_property": ["r²SCAN+U single point, 34 runs (spin-polarised): from 21 s (22 atoms, 256 k-points) to 2.5 min (44 atoms, 128 k-points) on 16 vCPUs (AMD EPYC), summing to 59 min.", "phonopy, phonon spectrum and thermal properties from given force constants (11 atoms): 3 s on 4 vCPUs (AMD EPYC).", "phonopy, phonon density of states from given force constants (11 atoms): 2 s on 4 vCPUs (AMD EPYC).", "phonopy, phonon dispersion from given force constants (11 atoms): 2 s on 4 vCPUs (AMD EPYC).", "Together these used 16 vCPU-hours."]}}